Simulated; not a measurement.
{"property": "capture of carriers at a defect's level", "host": "Hf₀.₅Zr₀.₅O₂ in hafnia's polar orthorhombic form, with Hf and Zr in alternate (001) planes", "formula": "HfZrO4", "space_group": "Pc", "defect": "Sc on a site of Hf", "symbol": "Sc_Hf", "level": "(+1/0)", "series": ["Capture at the levels of Sc_Hf in Hf₀.₅Zr₀.₅O₂ in hafnia's polar orthorhombic form, with Hf and Zr in alternate (001) planes", "Capture at the (+1/0) level of Sc_Hf in Hf₀.₅Zr₀.₅O₂ in hafnia's polar orthorhombic form, with Hf and Zr in alternate (001) planes, alone and with a neighbouring defect", "Capture at the (+1/0) level of defects on a site of Hf in Hf₀.₅Zr₀.₅O₂ in hafnia's polar orthorhombic form, with Hf and Zr in alternate (001) planes", "Capture at the (+1/0) level of Sc on a cation's site, in several hosts"], "method": "Every value is calculated by DFT, and not measured, in our plane-wave PAW DFT code. Each is under its method's name: the screened hybrid HSE06; DD-r²SCAN, which is r²SCAN with a share of 1/ε∞ = 0.205 of unscreened exact exchange; the middle-range hybrid HISS; or plain r²SCAN, whose gap is too narrow. The cell has 144 sites, on r²SCAN's lattice, with one mean-value k-point and smooth cutoffs centred on 510 eV (HSE06 and HISS) and 540 eV (DD-r²SCAN and r²SCAN). Each charge's start came from a search of many sites, shapes and spins in r²SCAN and HSE06, on an earlier build. HSE06 relaxed those starts. To find two states that a downhill path joins, one charge's structure is then given the other charge and relaxed. Each method relaxed both states at those spins, and followed each along the line through the minima, with closed shells kept unpolarised. Lower electronic states were searched for at both minima's structures, and not at the other points. The points take a looser SCF tolerance than the default, which moved a test's energy by under 0.2 meV. Where the carrier leaves its orbital on the defect, the difference of the two curves is extended as a straight line. Levels have Kumagai and Oba's correction (Phys. Rev. B 89, 195205), and count from that method's own band edges. The ions beyond the cell are added, as a second vibration that a point charge displaces, to the relaxation energies, Huang–Rhys factors, light, barriers and cross-sections. Cross-sections follow Alkauskas, Yan and Van de Walle (Phys. Rev. B 90, 075202), on each method's anharmonic curves. All take HSE06's electron–phonon coupling with the bands within 26 meV of the edge, uncorrected for the cell's charge, and a point charge's Sommerfeld factor at HSE06's harmonic mean mass. That analysis is by our own code. There is no spin–orbit coupling, dispersion term, vibrational entropy or narrowing of the gap by vibrations.", "lab_check": {"result": "This kind missed most of the marks that were set before it was compared with measurements. Only its levels passed. The figures are HSE06's, mostly for Si, Ge and GaN, and no gate oxide or silicon nitride was checked.", "levels": "Passed in HSE06 and DD-r²SCAN, and missed in the other two. 55 of 57 were found, and missed by 0.13 eV on average (10% of the gap), and by up to 0.67. DD-r²SCAN's missed by 0.13, HISS's by 0.18 and r²SCAN's by 0.28. Differences within a host missed by 0.14 eV, which is 90% of their mean size, though those over 0.2 eV had the right sign in 93% of pairs. The only three in oxides (Ga₂O₃ and ZnO) were all about 0.4 eV too shallow (34 to 71% of their depth). HSE06's gaps of GaN and AlN are 8% too narrow, and the other hybrids' 5 to 16% too wide. Oxides' gaps may be further off.", "relaxation_energies": "Missed. 20 were too large by 0.17 eV on average (53% of the measured mean), as an offset and not a factor, and the other hybrids' were larger still. In GaN about 0.07 eV of that comes from how the measured ones are defined. Changes within a host were good to 28%, and those over 0.1 eV had the right sign in 96% of pairs. Ten phonon energies were 37% too low, largely as they leave out the ions beyond the cell.", "light": "Missed. All 16 energies were too low, by 0.45 eV on average (17%; DD-r²SCAN's missed by 12% and HISS's by 11%) and by up to 1.3 in ZnO, though changes over 0.2 eV within a host all had the right sign. Ten widths in GaN were within 11% on average, but their order was unreliable.", "cross_sections": "Missed badly. 30 of 44 got a value. The 16 that release under three times their relaxation energy were off by a median factor of 10, and by up to 10⁵. The other 14 were off by a median factor of about 6,000, and by up to 10¹⁰ or more, nearly all too low, as were all 7 at attractive centres.", "barriers": "Missed. The cross-sections' own had a value for only 11, which missed by 0.02 eV on average, or as much as their size. Of the 16 classical barriers on the curves, 8 were under 0.1 eV, and the rest were 0.12 to 2.3 eV. So a high barrier or a small cross-section here doesn't show that the real capture is slow."}, "known_error": "A random sample, of 69 levels of 25 defects, was repeated in HSE06 in a cell about twice as large, at one k-point. In gaps over 2 eV the levels moved by 0.3% of the gap on average, the relaxation energies by 1.5% of their mean and the barriers by 5% of theirs. In narrower gaps those were 1.3%, 7% and 27%, the last mostly in a few cases. Cross-sections typically moved under twofold, but at worst by over 10⁵ (in Ge). By the later, fuller set of those repeats, about one in nine distances between the minima, and one in seven Huang–Rhys factors, moved by 10% or more. Searching 26 crossings in all coordinates changed their barriers by about 20% of their mean, and lowered 5 by over 0.1 eV. In a small cell, VASP's HSE06 repeated 172 sums of the two relaxation energies to 0.3% of their mean in the wider gaps, and to 0.5% in the narrower. In one more it ended in another electronic state, and was 55% higher. A barrier that rests on an extended curve is rough. Searching 61 defects again, with three times the random moves, found a lower state at 7 of their 183 stable charges (4%).", "definitions": "Q is the mass-weighted distance along the straight line from the higher charge's minimum (x = 0) to the lower's (x = 1). A charge's relaxation energy is its energy at the other's structure above its own minimum. Its phonon energy is from the cell's curvature along Q about that minimum, and its Huang–Rhys factor counts the phonons in its relaxation. A barrier on the curves is the least classical energy at which the two states meet, with the carrier at its band's edge. Tunnelling or a crossing off the line can make a real activation energy far lower, and a repulsive centre's field adds to it. Marcus's is (released − λ)²/4λ, for the mean relaxation energy λ, where the two are within twofold. A capture is inverted if it releases more than the final charge's relaxation energy. Light's energies are vertical ones, between the level and that band's edge. They're given where they lie in the gap and both charges keep the carrier on the defect, and don't show that it glows. A width is at half height, for a Gaussian. It takes one vibration along the line for all those in the cell, and so is narrower than they would give wherever soft and stiff ones both take part. A cross-section is for direct capture by many phonons alone, into one final structure, and is the coefficient over √(3kT/m), with the density-of-states mass. It leaves out capture through excited or hydrogen-like states, other vibrations, Auger capture and light, so a real one can be far larger. The carrier is taken to be in its band, though many oxides trap holes by themselves. A host's atom between the sites, with an empty site beside it, has sometimes just swung aside by about 1 Å, with its bonds whole. A small v is a vacancy.", "notes_with_values_in_HSE06_unless_they_name_another_method": ["In this host HSE06 traps a hole with no defect, about 0.35 eV from its band's edge. So a defect binds one only by as much as its level is deeper than that.", "Some of these results are doubtful; see the notes after them."], "band_gap_eV": {"HSE06": 5.62, "DD-r²SCAN": 6.33, "HISS": 6.49, "r²SCAN": 4.47}, "level_above_valence_band_eV": {"HSE06": 0.51, "DD-r²SCAN": 0.91, "HISS": 1.03, "r²SCAN": -0.12}, "distance_between_the_minima_u½Å": {"HSE06": 2.57, "DD-r²SCAN": 2.62, "HISS": 2.69, "r²SCAN": 2.12}, "longest_move_of_an_atom_Å": {"HSE06": 0.17, "DD-r²SCAN": 0.18, "HISS": 0.18, "r²SCAN": 0.13}, "part_of_each_relaxation_energy_from_ions_beyond_the_cell_eV": 0.29, "states": [{"charge": 1, "net_spin_μB": 2, "structure_in_HSE06": "One Sc lies on a 7-fold site of Hf, with 7 O at 2.07 to 2.25 Å.", "relaxation_is_a_rough_one_from_an_extended_curve_in": "HSE06, DD-r²SCAN and r²SCAN", "relaxation_energy_eV": {"HSE06": 1.04, "DD-r²SCAN": 1.19, "HISS": 1.35, "r²SCAN": 0.66}, "phonon_energy_meV": {"HSE06": 33, "DD-r²SCAN": 34, "HISS": 35, "r²SCAN": 26}, "Huang_Rhys_factor": {"HSE06": 26.0, "DD-r²SCAN": 30.0, "HISS": 34.0, "r²SCAN": 18.0}}, {"charge": 0, "net_spin_μB": 1, "structure_in_HSE06": "One Sc lies on a 7-fold site of Hf, with 7 O at 2.10 to 2.32 Å.", "relaxation_energy_eV": {"HSE06": 1.26, "DD-r²SCAN": 1.33, "HISS": 1.43, "r²SCAN": 0.85}, "phonon_energy_meV": {"HSE06": 37, "DD-r²SCAN": 37, "HISS": 38, "r²SCAN": 36}, "Huang_Rhys_factor": {"HSE06": 30.0, "DD-r²SCAN": 31.0, "HISS": 34.0, "r²SCAN": 19.0}}], "electron_capture": {"reaction": "Sc_Hf(+1) + e⁻ → Sc_Hf(0)", "centre": "attractive", "energy_released_eV": {"HSE06": 5.11, "DD-r²SCAN": 5.42, "HISS": 5.46, "r²SCAN": 4.59}, "barrier_rests_on_an_extended_curve_in": "HSE06, DD-r²SCAN, HISS and r²SCAN", "barrier_on_the_curves_eV": {"HSE06": "over 2.5", "DD-r²SCAN": "over 2.5", "HISS": "over 2.5", "r²SCAN": "over 2.5"}, "Marcus's_barrier_eV": {"HSE06": "over 2.5", "DD-r²SCAN": "over 2.5", "HISS": "over 2.5", "r²SCAN": "over 2.5"}, "emitted_light_eV": {"HSE06": 3.84, "DD-r²SCAN": 4.09, "HISS": 4.03, "r²SCAN": 3.73}, "its_width_at_0_K_eV": {"HSE06": 0.56, "DD-r²SCAN": 0.57, "HISS": 0.59, "r²SCAN": 0.45}, "doubts_on_the_cross_section": "In HSE06 the capture releases over three times its relaxation energy, where one vibration gives far too little, and other routes usually take over. The coupling along the line is very weak, as it is where symmetry forbids it, so other vibrations, or a band just past the edge, may carry the capture. An attractive centre often captures much faster through its hydrogen-like states.", "direct_multiphonon_cross_section_at_300_K_cm²": {"HSE06": "under 1e-24", "DD-r²SCAN": "under 1e-24", "HISS": "under 1e-24", "r²SCAN": "under 1e-24"}, "in_HSE06": {"coupling_eV_per_u½Å": 0.0033, "coupling_taken_at": "Sc_Hf(+1)", "Sommerfeld_factor_at_300_K": 9.2}}, "hole_capture": {"reaction": "Sc_Hf(0) + h⁺ → Sc_Hf(+1)", "centre": "neutral", "energy_released_eV": {"HSE06": 0.51, "DD-r²SCAN": 0.91, "HISS": 1.03, "r²SCAN": -0.12}, "barrier_rests_on_an_extended_curve_in": "HSE06, DD-r²SCAN and r²SCAN", "barrier_on_the_curves_eV": {"HSE06": 0.08, "DD-r²SCAN": 0.02, "HISS": 0.02}, "Marcus's_barrier_eV": {"HSE06": 0.09, "DD-r²SCAN": 0.02, "HISS": 0.02, "r²SCAN": 0.25}, "absorbed_light_that_frees_the_carrier_eV": {"HSE06": 1.77, "DD-r²SCAN": 2.24, "HISS": 2.46, "r²SCAN": 0.73}, "direct_multiphonon_cross_section_at_300_K_cm²": {"HSE06": 1.6e-15, "DD-r²SCAN": 1.6e-14, "HISS": 1.4e-14, "r²SCAN": 1.3e-18}, "its_range_among_the_hybrids_in_decades": 1.0, "in_HSE06": {"coupling_eV_per_u½Å": 0.038, "coupling_taken_at": "Sc_Hf(+1)", "Sommerfeld_factor_at_300_K": 1.0, "coefficient_at_300_K_cm³_per_s": 1.2e-08, "cross_section_cm²": {"150 K": 1e-15, "450 K": 2.2e-15}, "its_activation_energy_near_300_K_eV": 0.02}}, "agreement_between_methods": {"the_level_lies": {"in the gap's lower half": "HSE06, DD-r²SCAN and HISS", "outside the gap": "r²SCAN"}, "the_lower_barrier_on_the_curves_is": {"the hole's": "HSE06, DD-r²SCAN, HISS and r²SCAN"}, "the_electron's_capture_is": {"inverted": "HSE06, DD-r²SCAN, HISS and r²SCAN"}, "the_hole's_capture_is": {"not inverted": "HSE06, DD-r²SCAN, HISS and r²SCAN"}, "range_of_λ_among_the_hybrids_as_percent_of_its_mean": 19}, "atoms_in_HSE06": {"orbital_that_takes_the_carrier": "By Löwdin's projections at x = 0.5 and one k-point, which can make like atoms differ, it has 63% on O7 (mostly p), 10% on O9 (mostly p) and 5% on O8 (mostly p), and 4% on the half of the atoms that is furthest from the defect.", "bonds_and_near_distances_that_change_most_Å_from_+1_to_0": ["Zr2–O7 2.155 → 2.005", "Zr1–O7 2.274 → 2.129", "O10–Zr2 2.134 → 2.267", "Zr3–O9 2.262 → 2.158", "O7–Sc1 2.251 → 2.153", "O6–Sc1 2.223 → 2.318"], "columns": "atom | place at x = 0, in Å from the defect's middle | move to x = 1, in Å | moments at x = 0 and 1, in μB | Bader charges likewise", "nearest_atoms": ["Sc1 | 0.00 0.00 0.00 | 0.01 -0.05 0.10 | 0.01 0.00 | 2.17 2.18", "O1 | 1.05 1.26 -1.26 | -0.01 -0.02 0.02 | 0.00 0.00 | -1.38 -1.39", "O2 | -1.41 0.82 1.32 | -0.03 0.03 0.00 | 0.02 0.00 | -1.37 -1.38", "O3 | 1.60 -1.21 -0.72 | 0.03 0.00 0.00 | 0.07 0.04 | -1.34 -1.36", "O4 | -0.98 -1.78 -0.72 | 0.00 -0.01 0.01 | 0.76 0.77 | -0.86 -0.86", "O5 | 1.22 1.18 1.32 | -0.01 0.03 0.01 | 0.00 0.00 | -1.38 -1.38", "O6 | -1.63 0.84 -1.25 | -0.01 -0.01 0.00 | 0.02 0.02 | -1.37 -1.37", "O7 | 0.49 -1.23 1.82 | -0.01 0.05 0.06 | 0.77 0.01 | -0.86 -1.36", "O8 | -2.11 -1.89 1.85 | -0.07 0.00 0.00 | 0.04 0.00 | -1.35 -1.36", "Zr1 | 2.30 -0.10 2.62 | -0.07 -0.08 -0.04 | 0.00 0.00 | 2.73 2.74", "O9 | 2.99 -1.83 1.82 | 0.11 -0.03 0.01 | 0.09 0.00 | -1.33 -1.37", "Zr2 | -0.46 -3.00 2.62 | 0.07 0.15 -0.03 | 0.00 0.00 | 2.74 2.73", "O10 | -1.66 -4.25 3.86 | 0.01 0.02 0.00 | 0.00 0.00 | -1.38 -1.39", "Zr3 | 4.86 -2.88 2.57 | 0.01 0.01 -0.01 | 0.00 0.00 | 2.74 2.74"]}, "curves_in_HSE06": {"columns": "x | Q in u½Å | the cell's energy in eV above its own minimum, of Sc_Hf(+1) | of Sc_Hf(0). Brackets mark a point that the curve leaves out, as one charge's electrons are changing their state there or before it, and a dash one that wasn't obtained.", "points": ["-1.72 | -4.43 | 2.596 | –", "-1.26 | -3.25 | 1.400 | –", "-0.83 | -2.13 | 0.601 | –", "-0.41 | -1.05 | 0.145 | (1.391)", "0.00 | 0.00 | 0.000 | 0.976", "0.25 | 0.64 | 0.053 | 0.563", "0.50 | 1.29 | 0.206 | 0.256", "0.75 | 1.93 | 0.439 | 0.066", "1.00 | 2.57 | (0.616) | 0.000", "1.37 | 3.52 | (0.749) | 0.150", "1.73 | 4.46 | (1.185) | 0.614", "2.09 | 5.38 | (1.958) | 1.415", "2.45 | 6.32 | (3.130) | 2.618"]}, "host_crystal": {"primitive_cell_Å": ["0.0000 5.0511 0.0000", "-0.0077 0.0000 5.0781", "5.2654 0.0000 -0.0080"], "supercell_matrix": [[-2, 1, -1], [1, -2, -1], [-1, -2, 1]], "nearest_image_Å": 12.5, "means_over_directions_in_r²SCAN": {"optical_permittivity": 4.88, "static_permittivity": 23.6, "mean_longitudinal_optical_phonon_meV": 83}, "masses_of_one_band_and_valley_in_HSE06": {"electron": {"density_of_states": 1.8, "harmonic_mean": 1.8}, "hole": {"density_of_states": 2.5, "harmonic_mean": 1.7}}}, "notes_on_the_results": {"notes_with_values_in_HSE06_unless_they_name_another_method": ["The search for starts, in HSE06 or r²SCAN, met a state well under its own lowest Sc_Hf(+1), at this charge or another, in which the host had rearranged further or another defect had formed. That state wasn't taken as a start.", "The search for starts, in HSE06 or r²SCAN, met a state well under its own lowest Sc_Hf(0), at this charge or another, in which the host had rearranged further or another defect had formed. That state wasn't taken as a start.", "In r²SCAN the level lies outside the gap, so one of the two charges would give up its carrier to a band.", "With no defect, this host traps two holes in HSE06 as an O–O bond, and this level is little deeper than that, if at all. "]}, "run_times": ["HSE06 relaxation and search for lower electronic states in our DFT code, 3 runs (144 atoms): 34 to 49 s each on one H100.", "HSE06 in our DFT code: both charges' relaxations, the points of both curves, and the searches for lower electronic states (144 atoms): 322 s on one H100.", "HSE06 relaxation of the perfect supercell, and band edges in the primitive cell, in our DFT code (144 atoms): 24 s on one H200.", "HSE06 electron–phonon couplings with the band edges in our DFT code (144 atoms): 117 s on one H100.", "DD-r²SCAN in our DFT code: both charges' relaxations, the points of both curves, and the searches for lower electronic states (144 atoms): 351 s on one H100.", "DD-r²SCAN relaxation of the perfect supercell, and band edges in the primitive cell, in our DFT code (144 atoms): 24 s on one H200.", "HISS in our DFT code: both charges' relaxations, the points of both curves, and the searches for lower electronic states (144 atoms): 425 s on one H100.", "HISS relaxation of the perfect supercell, and band edges in the primitive cell, in our DFT code (144 atoms): 34 s on one H200.", "r²SCAN in our DFT code: both charges' relaxations, the points of both curves, and the searches for lower electronic states (144 atoms): 1,603 s on 32 vCPUs (Intel Xeon 6975P-C).", "r²SCAN relaxation of the perfect supercell, and band edges in the primitive cell, in our DFT code (144 atoms): 17 s on 32 vCPUs (AMD EPYC)."]}